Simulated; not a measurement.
{"formula": "Rb2KTiCl6", "space_group": "Immm", "property": "magnetic ground state among collinear orders", "method": {"name": "r²SCAN+U+rVV10 (U = 1.4 eV on Ti)", "program": "dft", "known_error": "On oxides and halides with a U in our tests, it told rightly whether a magnet has a net moment or is an antiferromagnet in 158 of 184, missed measured ordered moments by 0.3 μB on average, and gave an order to 10 of 11 that really have none. Its competing phases and elements may have used any of our builds. Put on one zero, their energies agreed within 0.13 meV per atom in nine of ten, but about one magnetic run in fifty ended in another state."}, "notes": ["The moments are spins alone, and a site's is that within a sphere whose radius is about 0.4 of its atom's shortest bond.", "In our tests on five chlorides and bromides, the gap in r²SCAN with a U was up to 1.5 eV too narrow.", "A U can give moments to a compound with one d electron that really has none, as it does the metal SrVO₃, and VO₂, whose ions really pair.", "With a U, an order of the d orbitals can distort a crystal far more than it really does."], "caution": "Some of these results are doubtful; see the notes after them.", "values": {"magnetic_order": "ferromagnetic", "kind_of_order_is_decided_in_this_method": false, "net_moment_μB_per_formula_unit": 1.0, "magnetisation_T": 0.039, "site_moments_μB": {"Ti": 0.83}, "list_of_orders": [{"order": "spins opposed in none of the Ti–Ti pairs at 7.40 Å and all at 7.52 Å", "energy_meV_per_magnetic_atom": -0.1}, {"order": "spins opposed in all of the Ti–Ti pairs at 7.40 Å and half at 7.52 Å", "energy_meV_per_magnetic_atom": -0.1}, {"order": "spins opposed in none of the Ti–Ti pairs at 7.40 Å and half at 7.52 Å", "energy_meV_per_magnetic_atom": -0.1}, {"order": "parallel spins", "energy_meV_per_magnetic_atom": 0}]}, "structure": {"cell": {"a": 7.402, "b": 7.594, "c": 10.661}, "sites": [["Rb", "4i", 0, 0, 0.2551], ["K", "2b", 0, 0.5, 0.5], ["Ti", "2d", 0.5, 0, 0.5], ["Cl", "4j", 0.5, 0, 0.2713], ["Cl", "8n", 0.2291, 0.2738, 0]], "relaxed_in": "r²SCAN+U+rVV10 (U = 1.4 eV on Ti)", "starting_structure": "a calculated one from the Alexandria database"}, "ground_state": {"method": "r²SCAN+U+rVV10", "program": "dft", "energy_above_hull_meV_per_atom": 21}, "notes_on_the_results": {"notes": ["By their coarse meshes of k-points, the list's energies can be several meV off.", "The crystal's relaxation began in space group Fm-3m with 10 atoms in the primitive cell, and didn't keep that symmetry.", "The magnetic order is undecided, since the lowest states are too close to rank with confidence. One of them has opposed spins and no net moment, and the values are for another. The spins lie 7.4 Å or more apart and hardly couple, so they would be paramagnetic at all but the lowest temperatures.", "No state is clearly lower than this one, of those found from five collinear starts. The list's distances and energies, per Ti, are from rougher runs with fewer k-points, on the structure relaxed from parallel spins. With the full k-points, and relaxed only where that promised a gain, the best other state lies 0.1 meV per Ti lower. That is so slight that parallel spins are shown by convention. The gap depends on the order: in r²SCAN+U+rVV10 and on the same k-points, another state, with opposed spins and no net moment, has a gap that is 0.11 eV wider. In the rougher runs, an opposed order at −0.1 meV per Ti has a gap in r²SCAN+U+rVV10 that is 0.16 eV wider than parallel spins'. The list leaves out the state without moments, which lies at +925.", "The electrons with a U may settle in several states, and this is the lowest that a search found in this cell. The orbitals with a U have less symmetry than the starting structure, and the atoms were free to follow. A run that starts from free atoms' orbitals, with high parallel spins, ends instead in a metal. That lies 60 meV per atom above the lowest state that a search of the orbitals finds, with both on a starting guess that a learned potential had relaxed and DFT hadn't."]}}